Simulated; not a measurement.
{"defect": "a vacancy of Si", "place": "7.7 Å into the Si from interface 1, Si(001) under Si₄O₅N₂", "stack": "Si₄O₅N₂ on Si(001)", "series": ["the Si vacancy in a stack of Si₄O₅N₂ on Si(001), by its depth at interface 1, Si(001) under Si₄O₅N₂"], "model": "The clean cell has 236 atoms and is 11.5 × 11.5 Å in the plane. It repeats 18 Å of Si and 11 Å of amorphous Si₄O₅N₂, with no vacuum. In the plane the Si has r²SCAN's lattice constant (a = 5.444 Å). The film is one small, fully bonded network of about 2.4 g/cm³, which stands in for the glass. The channel's atoms with one, two and three bonds to O or N number 4, 4 and 1 at interface 1, and 4, 5 and 3 at interface 2. The cell is one of 48 networks that were annealed by switching bonds under a model of springs, with six H atoms on chosen sorts of site. The learned potential PET-MAD relaxed the lowest, and r²SCAN chose among eight for a low energy, a clean gap, a small field in the channel and a usual density. The cell was aged until 47 anneals and pushes with PET-MAD proposed nothing that r²SCAN put 0.01 eV lower. r²SCAN then relaxed its atoms and its period. A real interface has many local structures, and this is only one.", "method": "Plane-wave PAW DFT in our DFT code, with waves that fade out about a cutoff of 510 eV and end at 561, the one k-point (¼, ¼, ¼) and 0.01 eV of Gaussian smearing. The meta-GGA r²SCAN and the screened hybrid HSE06 each relaxed all the atoms, at a fixed lattice. The learned potential PET-MAD, which knows no charge, relaxed 64 starts near this site and proposed 26 forms. Rough neutral single points, and then the relaxed states' orbitals, suggested which charges could be stable with the Fermi level between about -0.2 and 1.4 eV on HSE06's scale below. No charge past ±4 was tried, nor past ±2 in a cell that differs from the clean one only by an O atom or an added H. r²SCAN relaxed the likeliest forms, and some that were built by rule, with the charge +2, +1, 0, −1, −2, −3 or −4. In each charge that it held, it also relaxed any new form among the lowest two that another learned potential found from those forms and 32 or more distortions. That search had two rounds, whose starts and forms are counted together, repeats included. The second had more and other distortions, and handed up to twice as many forms to r²SCAN. HSE06 relaxed the lowest of them and further starts, with the charge +2, +1, 0, −1, −2, −3 or −4. Each charge's lowest state was then solved again, in every functional, with a free spin and a search for lower electronic states. A charge counts only if it stays at the defect. Its periodic images are removed by this study's own solution of Komsa and Pasquarello's model, with a Gaussian charge and a fitted dipole between layers of calculated permittivity, lined up at the far atoms. As a check, HSE06 relaxed each state again in a cell of twice the area, without that search. A layer's band edges are calculated apart, in the same functional on a k-mesh, and lined up by the potential at its inner atoms. They are the bulk material's, and lack a thin layer's confinement, though a monolayer's are those of the lone sheet. A crystal's have r²SCAN's shift from spin–orbit coupling, which nothing else has, and a glass's lie in the tails of its bands. No energy has vibrations or temperature.", "known_errors": "Against 10 measured levels of dangling bonds at Si and SiC under SiO₂, HSE06 was 0.58 eV off on average (28% of the gap). That failed our check, as it did no better between like cases than predicting no change. On Si its +1/0 levels were on average 0.31 eV too low (28%), and its 0/−1 levels 0.13 eV too high (12%). On SiC those of a C adatom over a second-layer C, which may not be the measured centre, were 2.01 eV too high (62%). Against 46 measured levels of main-group defects in bulk crystals, placed in the middle of such stacks' channels, HSE06 gave a value for 43, and was 0.13 eV off on average (7% of the gap). That missed our marks, but beat predicting no change between like cases. Against 24 measured levels of transition metals placed likewise, HSE06 was 0.18 eV off on average (13% of the gap). That passed our check. Against 9 measured levels in insulators, which are less surely assigned, HSE06 gave a value for 7, and was 0.54 eV off on average (8% of the insulator's calculated gap), mostly too low. That missed our marks, but beat predicting no change between like cases. Against 36 measured valence offsets at insulators, HSE06 was 0.73 eV off on average (36% of their size), mostly too low. That missed our marks, but beat predicting no change between like cases. HSE06's isotropic hyperfine couplings were a median of 22% from 9 measured ones. That missed our marks, but beat predicting no change between like cases. A 4×4 k-mesh moved r²SCAN's formation energies of seven defects by up to 0.03 eV (about 1%) in a stack on Si that is 12 Å wide, and a Si vacancy's by 0.18 eV (about 5%) in one of 11 Å. The search for forms had one round unless the method says two, and it can miss a lower one, above all in a glass. After one round, a harder search put some charge over 0.1 eV lower in r²SCAN in 18 of 70 random defects, by 0.55 eV on average (19% of those formation energies) and up to 1.3. After two, a third round did so in 8 of 50 others, by 0.47 eV on average (23% of those formation energies) and up to 1.0. A state with fewer than two unpaired electrons had our DFT code's light search for lower electronic states, and its standard one lowered none of 180 such states. In 139 defects, VASP's r²SCAN levels on the same structures differed by 0.02 eV on average (0.8% of the first layer's HSE06 gap).", "notes": ["In r²SCAN charge +1 lies 0.45 eV lower, by its relaxation alone, once the defect has moved to a site nearby, which isn't counted here.", "HSE06's charge 0 has opposed spins, and is a broken-symmetry state.", "At a level outside the gap of Si, one of the two charges would in time give its carrier to those bands. It stays at the defect here, since this thin cell's gap is wider or its own atoms hold it."], "conventions": "Edges, levels and orbitals count from each functional's own valence edge of Si, where that layer comes nearest to the defect. A formation energy has the Fermi level there, and exchanges atoms with Si. A solid element has its r²SCAN structure, a dense k-mesh, and no spin unless it's Cr, Mn, Fe, Co or Ni. Atoms keep their numbers in the clean stack. The near atoms' places count from the defect's centre, with z across the layers. Each is at its periodic image nearest that, so a bond may cross the cell's edge. An IAO charge is an atom's charge in our DFT code's intrinsic atomic orbitals. A distortion includes any shift of whole layers against each other, which so small a cell can exaggerate.", "the_site_in_the_clean_stack_in_HSE06": {"atoms": [{"atom": "Si66", "bonds_angstrom": ["Si 2.348", "Si 2.352", "Si 2.370", "Si 2.376"], "bond_angles_degrees": [108.7, 108.7, 109.4, 109.5, 109.7, 110.8], "iao_charge": 0.0}], "distances_between_its_neighbours_angstrom": [3.82, 3.84, 3.86, 3.86, 3.87, 3.89]}, "band_edges_eV": {"HSE06": {"Si": {"valence": 0.0, "conduction": 1.13}, "amorphous Si₄O₅N₂": {"valence": -2.52, "conduction": 3.49}}, "HISS": {"Si": {"valence": 0.0, "conduction": 1.41}, "amorphous Si₄O₅N₂": {"valence": -2.85, "conduction": 4.02}}, "TASK": {"Si": {"valence": 0.0, "conduction": 1.0}, "amorphous Si₄O₅N₂": {"valence": -2.4, "conduction": 4.22}}, "r²SCAN": {"Si": {"valence": 0.0, "conduction": 0.76}, "amorphous Si₄O₅N₂": {"valence": -2.12, "conduction": 2.92}}, "G₀W₀ from HSE06, in the bulk crystal, on HSE06's scale, with no like correction to the defect's levels": {"known_error": "G₀W₀'s edges aren't shown to be better than the hybrids'. It has no vertex terms or vibrations, its gap of Si is 1.41 eV, or 26% over the 1.12 measured at room temperature, and a start from r²SCAN made seven crystals' gaps 6 to 15% narrower.", "Si": {"valence": -0.55, "conduction": 0.86}}}, "lowest held charges as the Fermi level rises through the gap of Si": {"HSE06": ["+1", "0", "−1", "−2"], "HISS": ["+1", "0", "−1", "−2"], "TASK": ["0", "−1", "−2"], "r²SCAN": ["0", "−1"]}, "charge_transition_levels": [{"charges": "+2/+1", "eV": {"HSE06": -0.18, "HISS": -0.08, "TASK": -0.46, "r²SCAN": -0.32}, "against Si": {"under the valence edge": ["HSE06", "HISS", "TASK", "r²SCAN"]}, "in_HSE06": {"both_charges_can_be_the_lowest": true, "mass_weighted_distortion_angstrom_root_u": 2.0, "from the edges of Si, eV": {"over_valence": -0.18, "under_conduction": 1.3}, "from the edges of amorphous Si₄O₅N₂, eV": {"over_valence": 2.34, "under_conduction": 3.66}, "at the fixed atoms of charge +2": {"vertical_level_eV": -0.01, "relaxation_energy_eV": 0.17}, "at the fixed atoms of charge +1": {"vertical_level_eV": -0.36, "relaxation_energy_eV": 0.18}, "eV in a cell of twice the area": -0.12}}, {"charges": "+1/0", "eV": {"HSE06": 0.08, "HISS": 0.19, "TASK": -0.18, "r²SCAN": -0.11}, "against Si": {"in the gap": ["HSE06", "HISS"], "under the valence edge": ["TASK", "r²SCAN"]}, "in_HSE06": {"both_charges_can_be_the_lowest": true, "mass_weighted_distortion_angstrom_root_u": 2.0, "from the edges of Si, eV": {"over_valence": 0.08, "under_conduction": 1.05}, "from the edges of amorphous Si₄O₅N₂, eV": {"over_valence": 2.6, "under_conduction": 3.41}, "at the fixed atoms of charge +1": {"vertical_level_eV": 0.26, "relaxation_energy_eV": 0.18}, "at the fixed atoms of charge 0": {"vertical_level_eV": -0.07, "relaxation_energy_eV": 0.15}, "eV in a cell of twice the area": 0.05}}, {"charges": "0/−1", "eV": {"HSE06": 0.71, "HISS": 1.1, "TASK": 0.53, "r²SCAN": 0.51}, "against Si": {"in the gap": ["HSE06", "HISS", "TASK", "r²SCAN"]}, "in_HSE06": {"both_charges_can_be_the_lowest": true, "mass_weighted_distortion_angstrom_root_u": 2.6, "from the edges of Si, eV": {"over_valence": 0.71, "under_conduction": 0.42}, "from the edges of amorphous Si₄O₅N₂, eV": {"over_valence": 3.23, "under_conduction": 2.78}, "at the fixed atoms of charge 0": {"vertical_level_eV": 0.93, "relaxation_energy_eV": 0.22}, "at the fixed atoms of charge −1": {"vertical_level_eV": 0.52, "relaxation_energy_eV": 0.18}, "eV in a cell of twice the area": 0.71}}, {"charges": "−1/−2", "eV": {"HSE06": 1.04, "HISS": 1.39, "TASK": 0.88, "r²SCAN": 0.82}, "against Si": {"in the gap": ["HSE06", "HISS", "TASK"], "over the conduction edge": ["r²SCAN"]}, "in_HSE06": {"both_charges_can_be_the_lowest": true, "note": "The two charges differ in their bonds, so the distortion and any relaxation energy include that rebonding, which may have a barrier.", "from the edges of Si, eV": {"over_valence": 1.04, "under_conduction": 0.09}, "from the edges of amorphous Si₄O₅N₂, eV": {"over_valence": 3.56, "under_conduction": 2.45}, "at the fixed atoms of charge −1": {"vertical_level_eV": 1.2, "relaxation_energy_eV": 0.16}, "at the fixed atoms of charge −2": {"vertical_level_eV": 0.77, "relaxation_energy_eV": 0.27}, "eV in a cell of twice the area": 1.05}}], "U = E(q+1) + E(q−1) − 2E(q), in eV, by q": {"+1": {"HSE06": 0.26, "HISS": 0.27, "TASK": 0.28, "r²SCAN": 0.22}, "0": {"HSE06": 0.63, "HISS": 0.9, "TASK": 0.7, "r²SCAN": 0.62}, "−1": {"HSE06": 0.33, "HISS": 0.3, "TASK": 0.35, "r²SCAN": 0.31}, "−2": {"r²SCAN": 0.54}}, "charge_states": [{"charge": "+2", "formation_energy_eV": {"HSE06": 4.04, "HISS": 4.16, "r²SCAN": 4.18}, "in_HSE06": {"net_spin_moment_mu_B": 0, "atoms": [{"atom": "Si58", "bonds_angstrom": {"Si68": 2.369, "Si48": 2.385, "Si46": 2.476}, "bond_angles_degrees": [101.5, 102.8, 109.1], "iao_charge": -0.04, "iao_charge_in_the_clean_stack": 0.0}, {"atom": "Si75", "bonds_angstrom": {"Si71": 2.388, "Si86": 2.406, "Si84": 2.423}, "bond_angles_degrees": [99.5, 101.7, 109.4], "iao_charge": -0.02, "iao_charge_in_the_clean_stack": 0.0}, {"atom": "Si74", "bonds_angstrom": {"Si83": 2.323, "Si65": 2.33, "Si82": 2.339}, "bond_angles_degrees": [115.9, 116.9, 119.5], "iao_charge": 0.2, "iao_charge_in_the_clean_stack": 0.0}, {"atom": "Si59", "bonds_angstrom": {"Si47": 2.316, "Si69": 2.334, "Si50": 2.341}, "bond_angles_degrees": [115.5, 117.3, 119.1], "iao_charge": 0.19, "iao_charge_in_the_clean_stack": 0.0}], "distances_across_the_defect_angstrom": {"Si58–Si75": 2.99, "Si75–Si74": 4.03, "Si58–Si59": 4.04, "Si58–Si74": 4.05, "Si75–Si59": 4.1, "Si74–Si59": 4.59}, "largest_move_of_a_host_atom_angstrom": {"within 5 Å": 0.45, "beyond": 0.19}, "localised_orbitals": [{"eV": 0.0, "spin": "both", "filling": 0.0, "share_on_the_near_atoms": 0.66, "largest_shares": {"Si74": 0.26, "Si59": 0.12, "Si75": 0.05}}, {"eV": 0.13, "spin": "both", "filling": 0.0, "share_on_the_near_atoms": 0.63, "largest_shares": {"Si59": 0.26, "Si74": 0.12, "Si58": 0.05}}, {"eV": 0.69, "spin": "both", "filling": 0.0, "share_on_the_near_atoms": 0.63, "largest_shares": {"Si58": 0.17, "Si75": 0.14, "Si46": 0.06, "Si74": 0.04}}], "included_correction_for_periodic_images_eV": 0.22, "near_atoms_angstrom": {"Si58": [0.23, 1.67, -1.07], "Si75": [1.72, 0.26, 1.1], "Si74": [-2.26, -0.02, 1.64], "Si59": [0.04, -2.33, -1.59], "Si86": [1.73, -1.75, 2.42], "Si46": [-1.78, 1.74, -2.52], "Si68": [0.04, 3.73, 0.09], "Si48": [2.01, 1.83, -2.65], "Si71": [3.82, 0.02, -0.01], "Si47": [-1.97, -1.98, -2.69], "Si65": [-3.9, -0.02, -0.01], "Si83": [-1.93, -2.04, 2.73], "Si84": [1.91, 1.97, 2.81], "Si82": [-1.87, 1.93, 2.87], "Si50": [2.05, -1.99, -2.74], "Si69": [0.01, -4.0, 0.04], "Si55": [-3.8, 1.89, -1.33]}}, "change of HSE06's formation energy in a cell of twice the area, eV": -0.02}, {"charge": "+1", "formation_energy_eV": {"HSE06": 3.86, "HISS": 4.08, "r²SCAN": 3.86}, "in_HSE06": {"net_spin_moment_mu_B": 1, "atoms": [{"atom": "Si58", "bonds_angstrom": {"Si68": 2.378, "Si48": 2.385, "Si46": 2.497}, "bond_angles_degrees": [99.2, 101.4, 108.2], "iao_charge": -0.02, "iao_charge_in_the_clean_stack": 0.0}, {"atom": "Si75", "bonds_angstrom": {"Si71": 2.379, "Si86": 2.428, "Si84": 2.437}, "bond_angles_degrees": [98.2, 99.7, 108.2], "iao_charge": -0.01, "iao_charge_in_the_clean_stack": 0.0}, {"atom": "Si74", "bonds_angstrom": {"Si83": 2.331, "Si65": 2.338, "Si82": 2.361}, "bond_angles_degrees": [111.3, 111.8, 113.7], "iao_charge": -0.05, "iao_charge_in_the_clean_stack": 0.0}, {"atom": "Si59", "bonds_angstrom": {"Si47": 2.316, "Si69": 2.333, "Si50": 2.346}, "bond_angles_degrees": [115.3, 117.2, 119.0], "iao_charge": 0.19, "iao_charge_in_the_clean_stack": 0.0}], "distances_across_the_defect_angstrom": {"Si58–Si75": 2.84, "Si75–Si74": 3.77, "Si58–Si74": 3.79, "Si58–Si59": 4.0, "Si75–Si59": 4.05, "Si74–Si59": 4.33}, "largest_move_of_a_host_atom_angstrom": {"within 5 Å": 0.53, "beyond": 0.22}, "hirshfeld_spins": {"Si74": 0.47}, "hyperfine_couplings_MHz": [{"atom": "Si74", "isotope": "Si-29", "isotropic": -236.4, "principal_values": [-354.4, -177.6, -177.3]}, {"atom": "Si75", "isotope": "Si-29", "isotropic": -63.9, "principal_values": [-68.7, -61.7, -61.2]}, {"atom": "Si80", "isotope": "Si-29", "isotropic": -37.2, "principal_values": [-44.9, -33.8, -32.8]}, {"atom": "Si58", "isotope": "Si-29", "isotropic": -25.5, "principal_values": [-31.0, -23.3, -22.1]}], "localised_orbitals": [{"eV": -0.34, "spin": "up", "filling": 1.0, "share_on_the_near_atoms": 0.57, "largest_shares": {"Si74": 0.25, "Si75": 0.05, "Si80": 0.04, "Si65": 0.04}}, {"eV": 0.3, "spin": "down", "filling": 0.0, "share_on_the_near_atoms": 0.64, "largest_shares": {"Si59": 0.36}}, {"eV": 0.31, "spin": "up", "filling": 0.0, "share_on_the_near_atoms": 0.63, "largest_shares": {"Si59": 0.37}}, {"eV": 0.76, "spin": "down", "filling": 0.0, "share_on_the_near_atoms": 0.65, "largest_shares": {"Si74": 0.24, "Si58": 0.09, "Si75": 0.07, "Si46": 0.04}}], "included_correction_for_periodic_images_eV": 0.05, "near_atoms_angstrom": {"Si58": [0.28, 1.63, -1.03], "Si75": [1.69, 0.29, 1.04], "Si74": [-2.04, -0.04, 1.46], "Si59": [0.03, -2.33, -1.57], "Si86": [1.71, -1.73, 2.39], "Si46": [-1.75, 1.72, -2.48], "Si68": [0.04, 3.72, 0.09], "Si48": [2.03, 1.84, -2.63], "Si71": [3.82, 0.02, 0.0], "Si47": [-1.97, -1.99, -2.68], "Si65": [-3.89, -0.02, 0.03], "Si82": [-1.88, 1.87, 2.84], "Si83": [-1.96, -2.01, 2.71], "Si84": [1.9, 1.96, 2.79], "Si50": [2.05, -1.98, -2.72], "Si69": [0.0, -4.01, 0.04], "Si55": [-3.78, 1.87, -1.32]}}, "change of HSE06's formation energy in a cell of twice the area, eV": 0.04, "higher_forms_without_the_electronic_search": {"r²SCAN": [{"eV_higher": 0.07, "net_spin_moment_mu_B": 1}]}}, {"charge": "0", "formation_energy_eV": {"HSE06": 3.94, "HISS": 4.27, "r²SCAN": 3.75}, "in_HSE06": {"net_spin_moment_mu_B": 0, "atoms": [{"atom": "Si58", "bonds_angstrom": {"Si68": 2.369, "Si48": 2.391, "Si46": 2.51}, "bond_angles_degrees": [98.9, 100.3, 107.9], "iao_charge": 0.0, "iao_charge_in_the_clean_stack": 0.0}, {"atom": "Si75", "bonds_angstrom": {"Si71": 2.385, "Si86": 2.433, "Si84": 2.435}, "bond_angles_degrees": [97.1, 99.3, 107.8], "iao_charge": 0.01, "iao_charge_in_the_clean_stack": 0.0}, {"atom": "Si74", "bonds_angstrom": {"Si83": 2.331, "Si65": 2.339, "Si82": 2.366}, "bond_angles_degrees": [110.9, 111.5, 113.4], "iao_charge": -0.04, "iao_charge_in_the_clean_stack": 0.0}, {"atom": "Si59", "bonds_angstrom": {"Si47": 2.335, "Si69": 2.345, "Si50": 2.368}, "bond_angles_degrees": [109.7, 111.3, 112.9], "iao_charge": -0.04, "iao_charge_in_the_clean_stack": 0.0}], "distances_across_the_defect_angstrom": {"Si58–Si75": 2.77, "Si58–Si59": 3.74, "Si75–Si74": 3.75, "Si58–Si74": 3.76, "Si75–Si59": 3.77, "Si74–Si59": 4.04}, "largest_move_of_a_host_atom_angstrom": {"within 5 Å": 0.56, "beyond": 0.23}, "hirshfeld_spins": {"Si74": -0.45, "Si59": 0.45}, "localised_orbitals": [{"eV": -0.1, "spin": "down", "filling": 1.0, "share_on_the_near_atoms": 0.56, "largest_shares": {"Si74": 0.24, "Si75": 0.05, "Si80": 0.04, "Si65": 0.04}}, {"eV": -0.08, "spin": "up", "filling": 1.0, "share_on_the_near_atoms": 0.53, "largest_shares": {"Si59": 0.24, "Si61": 0.04, "Si58": 0.04}}, {"eV": 1.0, "spin": "up", "filling": 0.0, "share_on_the_near_atoms": 0.66, "largest_shares": {"Si74": 0.28, "Si58": 0.07, "Si75": 0.06}}, {"eV": 1.01, "spin": "down", "filling": 0.0, "share_on_the_near_atoms": 0.65, "largest_shares": {"Si59": 0.29, "Si75": 0.07, "Si58": 0.05}}, {"eV": 1.31, "spin": "down", "filling": 0.0, "share_on_the_near_atoms": 0.52, "largest_shares": {"Si58": 0.13, "Si75": 0.09, "Si59": 0.06, "Si46": 0.06}}], "included_correction_for_periodic_images_eV": 0.0, "near_atoms_angstrom": {"Si58": [0.29, 1.63, -0.99], "Si75": [1.68, 0.32, 1.02], "Si74": [-2.03, -0.05, 1.45], "Si59": [0.02, -2.08, -1.38], "Si86": [1.71, -1.71, 2.37], "Si46": [-1.73, 1.71, -2.47], "Si68": [0.05, 3.73, 0.08], "Si48": [2.03, 1.84, -2.63], "Si71": [3.82, 0.02, 0.0], "Si47": [-1.92, -2.03, -2.66], "Si82": [-1.87, 1.87, 2.82], "Si65": [-3.88, -0.03, 0.02], "Si50": [1.99, -2.0, -2.69], "Si83": [-1.96, -2.01, 2.71], "Si84": [1.92, 1.97, 2.79], "Si69": [0.01, -3.98, 0.01], "Si55": [-3.77, 1.86, -1.32]}}, "change of HSE06's formation energy in a cell of twice the area, eV": 0.01, "higher_forms_without_the_electronic_search": {"r²SCAN": [{"eV_higher": 0.1, "net_spin_moment_mu_B": 0}, {"eV_higher": 0.38, "net_spin_moment_mu_B": 0}]}}, {"charge": "−1", "formation_energy_eV": {"HSE06": 4.65, "HISS": 5.37, "r²SCAN": 4.26}, "in_HSE06": {"net_spin_moment_mu_B": 1, "atoms": [{"atom": "Si58", "bonds_angstrom": {"Si68": 2.373, "Si48": 2.396, "Si46": 2.523}, "bond_angles_degrees": [97.8, 99.1, 106.8], "iao_charge": 0.04, "iao_charge_in_the_clean_stack": 0.0}, {"atom": "Si75", "bonds_angstrom": {"Si71": 2.384, "Si84": 2.432, "Si86": 2.436}, "bond_angles_degrees": [96.6, 98.8, 107.4], "iao_charge": 0.02, "iao_charge_in_the_clean_stack": 0.0}, {"atom": "Si74", "bonds_angstrom": {"Si83": 2.346, "Si65": 2.35, "Si82": 2.411}, "bond_angles_degrees": [105.1, 106.1, 106.8], "iao_charge": -0.15, "iao_charge_in_the_clean_stack": 0.0}, {"atom": "Si59", "bonds_angstrom": {"Si47": 2.349, "Si69": 2.362, "Si50": 2.413}, "bond_angles_degrees": [104.1, 104.6, 106.1], "iao_charge": -0.16, "iao_charge_in_the_clean_stack": 0.0}], "distances_across_the_defect_angstrom": {"Si58–Si75": 2.7, "Si74–Si59": 3.51, "Si58–Si59": 3.51, "Si58–Si74": 3.52, "Si75–Si74": 3.56, "Si75–Si59": 3.57}, "largest_move_of_a_host_atom_angstrom": {"within 5 Å": 0.61, "beyond": 0.25}, "hirshfeld_spins": {"Si74": 0.24, "Si59": 0.22, "Si50": 0.05, "Si82": 0.05}, "hyperfine_couplings_MHz": [{"atom": "Si74", "isotope": "Si-29", "isotropic": -333.4, "principal_values": [-388.0, -307.8, -304.5]}, {"atom": "Si59", "isotope": "Si-29", "isotropic": -325.2, "principal_values": [-374.0, -302.5, -299.1]}, {"atom": "Si50", "isotope": "Si-29", "isotropic": -44.3, "principal_values": [-54.0, -40.5, -38.3]}, {"atom": "Si58", "isotope": "Si-29", "isotropic": -47.8, "principal_values": [-50.2, -47.0, -46.2]}], "localised_orbitals": [{"eV": 0.13, "spin": "up", "filling": 1.0, "share_on_the_near_atoms": 0.57, "largest_shares": {"Si74": 0.11, "Si59": 0.1, "Si75": 0.06, "Si58": 0.05}}, {"eV": 0.39, "spin": "down", "filling": 1.0, "share_on_the_near_atoms": 0.67, "largest_shares": {"Si59": 0.15, "Si74": 0.14, "Si75": 0.06, "Si58": 0.05}}, {"eV": 0.5, "spin": "up", "filling": 1.0, "share_on_the_near_atoms": 0.64, "largest_shares": {"Si59": 0.18, "Si74": 0.17, "Si50": 0.05, "Si82": 0.04}}, {"eV": 1.19, "spin": "down", "filling": 0.0, "share_on_the_near_atoms": 0.65, "largest_shares": {"Si74": 0.17, "Si59": 0.16, "Si58": 0.05, "Si50": 0.04}}, {"eV": 1.53, "spin": "up", "filling": 0.0, "share_on_the_near_atoms": 0.49, "largest_shares": {"Si58": 0.14, "Si75": 0.1, "Si46": 0.07, "Si40": 0.05}}, {"eV": 1.58, "spin": "down", "filling": 0.0, "share_on_the_near_atoms": 0.47, "largest_shares": {"Si58": 0.11, "Si75": 0.08, "Si46": 0.06, "Si40": 0.04}}], "included_correction_for_periodic_images_eV": 0.06, "near_atoms_angstrom": {"Si58": [0.31, 1.61, -0.95], "Si75": [1.69, 0.34, 1.0], "Si74": [-1.83, -0.11, 1.26], "Si59": [-0.04, -1.88, -1.19], "Si86": [1.7, -1.69, 2.35], "Si46": [-1.72, 1.69, -2.45], "Si68": [0.05, 3.73, 0.07], "Si82": [-1.85, 1.79, 2.75], "Si48": [2.02, 1.84, -2.61], "Si50": [1.91, -1.98, -2.61], "Si47": [-1.9, -2.04, -2.62], "Si65": [-3.84, -0.05, 0.05], "Si71": [3.84, 0.02, 0.01], "Si83": [-1.97, -1.99, 2.66], "Si84": [1.94, 1.97, 2.78], "Si69": [-0.01, -3.93, -0.02], "Si55": [-3.77, 1.84, -1.31]}}, "change of HSE06's formation energy in a cell of twice the area, eV": 0.02, "higher_forms_without_the_electronic_search": {"r²SCAN": [{"eV_higher": 0.77, "net_spin_moment_mu_B": 1, "new_bonds_angstrom": {"Si75–Si98": 2.43}, "broken_bonds_angstrom": {"Si86–Si98": 3.53}}]}}, {"charge": "−2", "formation_energy_eV": {"HSE06": 5.69, "HISS": 6.76, "r²SCAN": 5.08}, "in_HSE06": {"net_spin_moment_mu_B": 0, "atoms": [{"atom": "Si58", "bonds_angstrom": {"Si68": 2.441, "Si48": 2.544, "Si46": 2.575, "Si75": 2.608}, "bond_angles_degrees": [90.3, 93.0, 94.7, 95.2, 99.8, 165.5], "iao_charge": 0.09, "iao_charge_in_the_clean_stack": 0.0}, {"atom": "Si75", "bonds_angstrom": {"Si71": 2.37, "Si86": 2.406, "Si84": 2.424, "Si58": 2.608}, "bond_angles_degrees": [97.3, 100.3, 106.2, 108.8, 109.1, 133.3], "iao_charge": -0.01, "iao_charge_in_the_clean_stack": 0.0}, {"atom": "Si74", "bonds_angstrom": {"Si65": 2.361, "Si82": 2.387, "Si83": 2.423}, "bond_angles_degrees": [99.5, 101.8, 108.7], "iao_charge": -0.14, "iao_charge_in_the_clean_stack": 0.0}, {"atom": "Si59", "bonds_angstrom": {"Si47": 2.364, "Si50": 2.373, "Si69": 2.39}, "bond_angles_degrees": [100.8, 103.1, 106.4], "iao_charge": -0.26, "iao_charge_in_the_clean_stack": 0.0}], "distances_across_the_defect_angstrom": {"Si58–Si75": 2.61, "Si58–Si74": 2.85, "Si58–Si59": 3.18, "Si75–Si74": 3.5, "Si75–Si59": 3.56, "Si74–Si59": 3.61}, "new_bonds_angstrom": {"Si58–Si75": 2.61}, "largest_move_of_a_host_atom_angstrom": {"within 5 Å": 0.91, "beyond": 0.26}, "localised_orbitals": [{"eV": 0.65, "spin": "both", "filling": 1.0, "share_on_the_near_atoms": 0.62, "largest_shares": {"Si75": 0.1, "Si74": 0.1, "Si46": 0.08, "Si59": 0.07}}, {"eV": 0.79, "spin": "both", "filling": 1.0, "share_on_the_near_atoms": 0.64, "largest_shares": {"Si59": 0.22, "Si74": 0.1, "Si68": 0.05, "Si58": 0.04}}, {"eV": 1.78, "spin": "both", "filling": 0.0, "share_on_the_near_atoms": 0.46, "largest_shares": {"Si58": 0.11, "Si46": 0.07, "Si75": 0.06, "Si74": 0.05}}], "included_correction_for_periodic_images_eV": 0.24, "near_atoms_angstrom": {"Si58": [0.09, 1.3, -0.7], "Si75": [1.75, 0.31, 1.05], "Si74": [-1.75, 0.16, 1.15], "Si59": [0.06, -1.84, -1.25], "Si86": [1.75, -1.71, 2.36], "Si46": [-1.77, 1.67, -2.44], "Si48": [1.86, 1.73, -2.48], "Si68": [0.01, 3.61, 0.07], "Si83": [-1.88, -1.83, 2.53], "Si47": [-1.84, -2.06, -2.63], "Si65": [-3.83, 0.0, 0.04], "Si82": [-1.89, 1.89, 2.79], "Si71": [3.87, 0.0, 0.03], "Si50": [1.95, -2.06, -2.67], "Si69": [0.02, -3.92, -0.08], "Si84": [1.96, 1.97, 2.8], "Si55": [-3.83, 1.86, -1.34]}}, "change of HSE06's formation energy in a cell of twice the area, eV": 0.03}], "HSE06's levels beyond that range, without the electronic search, eV": {"−2/−3": 1.68, "−2/−4": 1.8}, "agreement_of_the_functionals": {"formation_energies_of_one_sign": "5 of 5"}, "run_times": ["r²SCAN relaxation in our DFT code, 72 runs (235 to 236 atoms): 60 to 1,260 s each on 16 vCPUs (AMD EPYC, AMD EPYC 9755, Intel Xeon, Intel Xeon 6975P-C).", "search of the defect's forms with the learned potential PET-MAD, 2 runs (235 atoms): 284 to 312 s each on 16 vCPUs (AMD EPYC, Intel Xeon).", "r²SCAN single point with a search for lower states in our DFT code, 8 runs (235 to 236 atoms): 93 to 1,105 s each on 16 vCPUs (AMD EPYC, Intel Xeon).", "r²SCAN rough single points on the proposed forms in our DFT code, 7 runs (235 atoms): 31 to 387 s each on 16 vCPUs (Intel Xeon, Intel Xeon 6975P-C).", "relaxations with a learned potential, and not DFT, 13 runs (235 atoms): 5 to 13 s each on one shared H100.", "r²SCAN single point with a search for lower states in our DFT code (235 atoms): 14 s on one H100.", "HSE06 relaxation in our DFT code (236 atoms): 245 s on 16 vCPUs (AMD EPYC).", "HSE06 single point with a search for lower states in our DFT code (236 atoms): 29 s on one H200.", "HSE06 relaxation in our DFT code, 14 runs (235 to 471 atoms): 14 to 106 s each on one H100.", "HSE06 single point with a search for lower states in our DFT code, 13 runs (235 atoms): 30 to 49 s each on one H100.", "HISS single point with a search for lower states in our DFT code, 5 runs (235 atoms): 44 to 80 s each on one H100.", "HISS single point with a search for lower states in our DFT code (236 atoms): 48 s on one H200.", "TASK single point with a search for lower states in our DFT code, 5 runs (235 atoms): 11 to 17 s each on one H100.", "TASK single point with a search for lower states in our DFT code (236 atoms): 90 s on 16 vCPUs (AMD EPYC).", "HSE06 relaxation in our DFT code (472 atoms): 36 s on one H200."]}